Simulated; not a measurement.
{"formula": "TaPt3", "space_group": "P2_1/m", "property": "relaxed structure and ground state", "method": {"name": "r²SCAN0", "program": "dft", "in_general": "The crystal is relaxed with density functional theory in a plane-wave PAW code, using r²SCAN0, a hybrid of r²SCAN with a quarter of exact exchange, with spin. DFT starts from a learned potential's guess (PET-MAD or PET-OMat) where that lies near the starting structure, and from the starting structure too where the guess goes far. A few collinear magnetic orders are tried wherever a moment survives, and the relaxation keeps the starting symmetry unless such an order lowers it. All this is at 0 K, for perfectly ordered crystals, without zero-point energy, spin–orbit coupling, a Hubbard U or long-range dispersion forces. Here r²SCAN relaxes each crystal first and searches its magnetic orders. r²SCAN0 then relaxes it again on a coarser k-mesh, and its energy is corrected to the usual mesh by the change that r²SCAN shows between the two. In HSE06, where we tested it, that leaves an error of about 2 meV per atom in an insulator, and up to 20 in a metal. Where both functionals give a crystal no moments and a gap of over 0.15 eV, and r²SCAN shows that the coarser mesh displaces its structure, that is corrected in the same way."}, "notes": ["r²SCAN0 began from r²SCAN's result, and ran on a coarser k-mesh. Its energy is corrected to the usual mesh by the change that r²SCAN shows between the two, which in a metal leaves it uncertain by 5 to 20 meV per atom."], "caution": "Some of these results are doubtful; see the notes after them.", "structure": {"cell": {"a": 4.871, "b": 5.525, "c": 9.268, "beta": 100.77}, "sites": [["Ta", "2e", 0.119, 0.25, 0.3775], ["Ta", "2e", 0.2879, 0.25, 0.8731], ["Pt", "2e", 0.7079, 0.25, 0.1294], ["Pt", "2e", 0.8942, 0.25, 0.6246], ["Pt", "4f", 0.2088, 0.0012, 0.1223], ["Pt", "4f", 0.3811, -0.0019, 0.6256]], "relaxed_in": "r²SCAN0", "starting_structure": "a measured one from the Crystallography Open Database", "before_relaxation": {"space_group": "P2_1/m", "cell": {"a": 4.869, "b": 5.537, "c": 9.267, "beta": 100.59}, "sites": [["Ta", "2e", 0.125, 0.25, 0.375], ["Ta", "2e", 0.2917, 0.25, 0.875], ["Pt", "2e", 0.7083, 0.25, 0.125], ["Pt", "2e", 0.875, 0.25, 0.625], ["Pt", "4f", 0.2083, 0, 0.125], ["Pt", "4f", 0.375, 0, 0.625]]}}, "values": {"volume_Å3_per_atom": 15.32, "density_g_per_cm3": 20.77, "band_gap_eV": 0.0, "magnetic_order": "none"}, "measured": ["Measured at an unlisted temperature: a = 4.869 Å, b = 5.537 Å, c = 9.267 Å and β = 100.59° (Transactions of the Metallurgical Society of AIME 233, 855, 1965; COD 1523695). The relaxed volume is 0.2% smaller. In the measured cell, the relaxed fractional coordinates put every atom within 0.10 Å of its measured place."], "notes_on_the_results": {"notes": ["Relaxed TaPt₃: space group P2_1/m, 16 atoms in the primitive cell, 15.32 Å³ per atom, 20.77 g/cm³", "Neighbours: Ta1 has 12 Pt at 2.72 to 2.84 Å [anticuboctahedron]. Ta2 has 12 Pt at 2.71 to 2.83 Å [cuboctahedron]. Pt1 has 4 Ta (1 at 2.75, 2 at 2.76 and 1 at 2.83 Å) and 8 Pt (2 at 2.76, 2 at 2.78 and 4 at 2.81 Å) [cuboctahedron]. Pt2 has 4 Ta (1 at 2.71, 1 at 2.72 and 2 at 2.76 Å) and 8 Pt at 2.75 to 2.86 Å [anticuboctahedron]. Pt3 has 8 Pt at 2.75 to 2.85 Å and 4 Ta at 2.78 to 2.84 Å [cuboctahedron]. Pt4 has 8 Pt at 2.74 to 2.86 Å and 4 Ta (1 at 2.78, 2 at 2.79 and 1 at 2.80 Å) [anticuboctahedron]. The shortest Ta–Ta distance is 3.89 Å.", "Formation energy: −0.979 eV per atom, from bcc Ta (space group Im-3m) and fcc Pt (space group Fm-3m; taken without spin, since in our test a weakly magnetic state that lay 0.09 eV per atom lower on a coarse k-mesh couldn't be kept through a relaxation).", "Magnetism: no moments. No lower state with moments came from a search in r²SCAN, or from a start with high spins in r²SCAN0.", "r²SCAN had relaxed the crystal to 15.60 Å³ per atom.", "Band gap (r²SCAN0): none, so it is a metal."], "on_the_method": {"caveats": ["Formation energy: −0.979 eV per atom, from bcc Ta (space group Im-3m) and fcc Pt (space group Fm-3m; taken without spin, since in our test a weakly magnetic state that lay 0.09 eV per atom lower on a coarse k-mesh couldn't be kept through a relaxation)."]}}, "run_times": {"this_calculation": ["The learned potential PET-MAD, first guess at the structure, which DFT may not use (16 atoms): 11 s on 4 vCPUs (AMD EPYC).", "r²SCAN single point, 6 runs (16 atoms): from 13 s (60 k-points) to 59 s (405 k-points) on 4 vCPUs, summing to 3.6 min.", "r²SCAN single point (16 atoms, 400 k-points): 12 s on 16 vCPUs (AMD EPYC).", "r²SCAN relaxation (16 atoms, 168 k-points, 5 steps): 72 s on 4 vCPUs (Intel Xeon 6975P-C).", "r²SCAN relaxation (16 atoms, 405 k-points, 5 steps): 4 s on one H100 GPU.", "r²SCAN0 single point (16 atoms, 60 k-points): 4.7 min on 16 vCPUs (AMD EPYC).", "r²SCAN0 single point, 2 runs (16 atoms, 60 k-points, spin-polarised): 4.9 to 5.0 min each on 32 vCPUs (AMD EPYC).", "r²SCAN0 relaxation (16 atoms, 60 k-points, 6 steps): 11 min on 16 vCPUs (AMD EPYC).", "Together these used 9.8 vCPU-hours and 4 s of an H100."]}}